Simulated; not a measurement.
{"material": "amorphous SiO₂/largely crystalline HfO₂ with an oxide layer of Eu, at 3.6×10¹⁴ cations/cm²", "family": "thinner and thicker dipole layers between amorphous silica and largely crystalline hafnia", "design": {"dopant": "Eu", "codopant": null, "share": 50, "cations": 4}, "added_cations_1e14_per_cm2": {"Eu": 3.63}, "method": "Learned potentials made this structure. NEP89 quenched the two films, and PET-MAD relaxed them, and then, with every mass set to 25 u, melted the middle of the stack at 5000 K, held it at 3200 K for 4.5 ps, cooled it to 1400 K in 9 ps and then to 100 K, and relaxed it. r²SCAN in VASP at 420 eV (PAW, Γ point, dipole correction) then relaxed it for up to 12 steps, towards 0.12 eV/Å. Atoms tagged 0 stayed where the potentials put them, and those tagged 2 moved as one body. A threshold shift is the vacuum step of a blank, which is the same stack with a layer of HfO₂, less this stack's. The learned potential is poor for open 4f shells, so it melted Y in place of Eu, and only the DFT relaxation tells the two apart. There Eu is trivalent, with its 4f electrons held in the core, so their levels are left out of the gap. Our DFT code has no PAW file of Eu, Gd or Yb with 4f in the core, so VASP calculated these cells. The undoped ones are our DFT code's. The blank's layer has as many cations as this one. What HSE06 adds to the blank is taken from a blank with eight. No cell was tested for whether bonds still join the silica to the hafnia.", "check_against_measurements": "At this dose the method failed its check. With La, Al and Y, mean shifts from the blank were 0.165 V off, where predicting no shift gives 0.166, though the three came out in the measured order. From the stack with no layer, which wasn't the check's zero, they were 0.05 V off. The measured values were interpolated or scaled from other doses, and the other elements and quantities are unchecked at this one. No measured shift was compared for Eu.", "limits": "There is no silicon channel, gate metal or fixed charge, and the layer was put at the interface by hand. The potentials have no explicit long-range electrostatics. PET-MAD's energies favour large dipoles more than r²SCAN's do, so it probably exaggerates differences between layers. The slab's free faces can set its gap. The melt's height is fixed by an assumed volume for each oxide, which the added thickness mostly repeats.", "note": "This is one small glass. Its step scatters from glass to glass by 0.6 to 1.2 V, depending on the layer, so only the mean of many is a prediction. A state's shares are of its weight inside VASP's PAW spheres, and another division would give other shares.", "zero_of_the_shifts": "The blank only adds HfO₂ to HfO₂, which should shift nothing, yet its vacuum step lies 0.21 ± 0.05 V from that of the stack with no layer, for an unknown cause. So the zero of these shifts is unsure by about that much, and those from the blank were mostly more negative than the measured ones.", "threshold_shift_of_all_cells_V": {"mean": -0.26, "standard_error": 0.078, "cells": 127, "mean_from_the_stack_with_no_layer": -0.049}, "r2SCAN": {"vacuum_step_hafnia_less_silica_eV": -2.332, "slab_gap_eV": 3.296, "highest_filled_state_shares": {"O": 0.94, "Si": 0.01, "Hf": 0.0, "Eu": 0.06}, "lowest_empty_state_shares": {"O": 0.13, "Si": 0.0, "Hf": 0.87, "Eu": 0.0}, "threshold_shift_V": 0.736, "largest_force_left_eV_per_angstrom": 0.117, "dopants": {"Eu": {"effective_coordination_number": 5.04, "oxygen_bond_angstrom": 2.276, "share_of_its_oxygens_on_Si": 0.56, "share_of_its_oxygens_on_Hf": 0.5}}, "Si_O_Si_bridges": 43, "oxygens_on_one_Si": 10, "O_O_bonds": 0}, "structure_from_the_learned_potentials": {"cell_angstrom": [10.5, 10.5, 28.0], "elements": "O O Si O O O O O O Si Si O Si Si Si O O O Si O O O Si O O O Si Si O O Si O O O Si O Si O O Si O O O O O Si O Si O Si Si O O Si Si Si O O O O O Si O O O O Si Si O O O O Hf O O Hf Hf O O Hf O O O Hf O O O O O O O O O Hf O O O Hf Hf O O Hf O Hf O O Hf O Hf O Hf O O O Hf O Hf Hf O O O O O Hf Hf O Hf Hf Hf Hf O O O O O O Hf O O O O Hf O O O O O Eu O Eu Eu Eu O O", "tags": "0111101110000010111110111110000101101110001000100110001101101110110101012112212111112221121122221122211112222121211112222211211211111122112222221111111111", "positions_angstrom": [[4.499, 5.243, 8.129], [2.096, 2.63, 9.656], [7.999, 3.16, 13.161], [7.053, 4.123, 14.028], [4.268, 8.9, 12.206], [5.368, 9.921, 7.959], [9.367, 3.968, 12.779], [0.052, 1.47, 12.133], [10.258, 9.147, 12.548], [0.792, 3.009, 8.779], [7.914, 2.068, 6.505], [8.447, 5.785, 8.638], [2.76, 0.124, 5.765], [0.438, 2.083, 5.994], [9.225, 6.37, 9.978], [2.792, 8.955, 5.351], [1.513, 5.383, 15.508], [10.12, 7.752, 9.949], [0.477, 6.327, 14.569], [8.135, 6.755, 11.115], [1.728, 8.377, 11.605], [0.823, 3.657, 5.61], [4.286, 8.411, 10.657], [6.023, 1.131, 9.956], [0.264, 10.288, 10.139], [8.434, 0.633, 10.749], [2.706, 3.21, 11.039], [3.788, 9.513, 8.152], [1.086, 4.467, 8.06], [6.609, 2.054, 5.5], [2.963, 7.455, 6.182], [3.724, 6.947, 10.198], [4.731, 3.863, 5.875], [10.181, 5.219, 10.577], [4.439, 5.541, 9.756], [4.02, 1.155, 5.346], [4.93, 8.02, 13.393], [3.759, 6.945, 13.669], [5.925, 8.222, 10.438], [8.201, 5.135, 7.181], [9.337, 1.757, 5.752], [6.716, 5.608, 6.612], [1.479, 3.86, 11.892], [8.079, 3.522, 7.209], [2.84, 0.066, 7.384], [6.01, 0.874, 8.374], [5.921, 5.627, 10.451], [5.057, 2.26, 6.032], [9.622, 5.495, 6.411], [9.973, 1.15, 10.686], [6.988, 1.165, 11.272], [3.342, 8.028, 7.659], [1.396, 0.926, 5.304], [5.08, 5.308, 6.6], [1.319, 8.821, 13.155], [0.114, 4.668, 12.046], [7.493, 1.018, 7.696], [1.957, 10.171, 13.774], [8.44, 1.871, 14.079], [1.676, 6.366, 6.199], [3.691, 4.38, 10.533], [6.553, 6.924, 11.187], [10.049, 2.502, 9.727], [4.261, 6.503, 5.801], [3.592, 9.54, 9.753], [0.505, 5.904, 13.017], [0.707, 5.04, 6.548], [0.274, 8.883, 10.936], [0.707, 1.94, 7.576], [3.451, 2.172, 11.988], [5.08, 1.998, 7.645], [6.403, 0.31, 12.494], [8.989, 4.696, 21.157], [5.491, 10.126, 19.113], [3.812, 9.788, 17.106], [3.737, 2.109, 22.262], [7.237, 2.11, 22.264], [3.848, 3.827, 14.913], [5.486, 6.058, 22.637], [1.921, 8.861, 17.493], [3.449, 2.148, 17.085], [5.423, 7.326, 18.432], [2.045, 7.555, 18.992], [9.001, 8.987, 16.902], [0.233, 8.833, 20.881], [8.99, 3.254, 22.686], [3.737, 8.832, 20.878], [1.547, 2.218, 14.892], [8.758, 1.913, 18.228], [3.741, 6.11, 20.678], [5.709, 2.013, 18.106], [8.957, 9.755, 15.112], [7.232, 8.831, 20.879], [8.982, 9.945, 21.164], [7.235, 6.112, 20.678], [8.983, 0.81, 22.636], [3.26, 7.352, 16.762], [0.371, 6.202, 18.675], [5.485, 9.948, 21.167], [7.242, 3.582, 20.87], [1.986, 3.251, 22.68], [0.024, 1.086, 18.491], [3.767, 4.746, 17.118], [3.625, 5.861, 15.282], [9.026, 5.359, 18.923], [0.238, 6.112, 20.677], [5.49, 4.698, 21.155], [5.486, 0.813, 22.643], [0.234, 7.355, 22.267], [0.099, 7.705, 17.353], [3.736, 7.356, 22.267], [5.464, 6.647, 15.682], [8.981, 8.5, 22.691], [5.411, 4.91, 19.12], [5.274, 3.214, 16.46], [9.524, 6.324, 15.192], [7.06, 5.88, 18.405], [0.236, 2.109, 22.26], [1.985, 6.056, 22.633], [3.74, 3.58, 20.868], [1.986, 0.81, 22.634], [0.233, 0.861, 20.677], [6.827, 4.591, 16.852], [7.215, 0.739, 18.543], [7.232, 7.356, 22.268], [0.832, 2.685, 17.732], [2.035, 3.388, 16.37], [1.985, 9.943, 21.162], [5.424, 8.427, 16.747], [3.721, 6.152, 18.584], [5.406, 8.989, 14.632], [8.943, 9.914, 18.891], [1.902, 4.978, 18.956], [0.352, 10.243, 16.996], [3.743, 0.861, 20.679], [1.985, 8.499, 22.689], [3.95, 0.777, 18.492], [5.459, 1.697, 15.191], [7.233, 0.862, 20.68], [0.238, 3.581, 20.866], [5.482, 8.503, 22.696], [1.989, 4.695, 21.155], [8.986, 6.058, 22.635], [5.488, 3.256, 22.682], [6.969, 9.96, 16.899], [7.239, 2.697, 11.8], [1.191, 7.82, 14.465], [6.984, 0.249, 14.536], [6.244, 7.144, 12.823], [10.435, 0.823, 14.098], [7.439, 5.909, 15.018], [3.486, 1.528, 13.932], [7.645, 7.403, 17.063], [2.04, 10.389, 18.965]]}, "structure_after_r2SCAN": {"cell_angstrom": [10.5, 10.5, 28.0], "elements": "O O Si O O O O O O Si Si O Si Si Si O O O Si O O O Si O O O Si Si O O Si O O O Si O Si O O Si O O O O O Si O Si O Si Si O O Si Si Si O O O O O Si O O O O Si Si O O O O Hf O O Hf Hf O O Hf O O O Hf O O O O O O O O O Hf O O O Hf Hf O O Hf O Hf O O Hf O Hf O Hf O O O Hf O Hf Hf O O O O O Hf Hf O Hf Hf Hf Hf O O O O O O Hf O O O O Hf O O O O O Eu O Eu Eu Eu O O", "tags": "0111101110000010111110111110000101101110001000100110001101101110110101012112212111112221121122221122211112222121211112222211211211111122112222221111111111", "positions_angstrom": [[4.499, 5.243, 8.129], [2.108, 2.632, 9.627], [7.914, 3.066, 13.078], [6.868, 4.069, 13.741], [4.145, 8.879, 12.159], [5.368, 9.921, 7.959], [9.323, 3.839, 12.796], [-0.098, 1.374, 12.154], [10.126, 9.052, 12.548], [0.792, 3.009, 8.779], [7.914, 2.068, 6.505], [8.447, 5.785, 8.638], [2.76, 0.124, 5.765], [0.438, 2.083, 5.994], [9.157, 6.327, 10.013], [2.792, 8.955, 5.351], [0.976, 5.313, 15.626], [10.038, 7.709, 9.963], [0.083, 6.282, 14.579], [8.063, 6.715, 11.166], [1.614, 8.237, 11.666], [0.823, 3.657, 5.61], [4.25, 8.406, 10.615], [5.98, 1.088, 9.945], [0.327, 10.225, 10.174], [8.446, 0.488, 10.565], [2.69, 3.199, 11.017], [3.788, 9.513, 8.152], [1.086, 4.467, 8.06], [6.609, 2.054, 5.5], [2.963, 7.455, 6.182], [3.695, 6.94, 10.172], [4.731, 3.863, 5.875], [10.097, 5.162, 10.614], [4.402, 5.527, 9.737], [4.02, 1.155, 5.346], [4.645, 7.906, 13.331], [3.417, 6.884, 13.547], [5.89, 8.214, 10.438], [8.201, 5.135, 7.181], [9.337, 1.757, 5.752], [6.716, 5.608, 6.612], [1.436, 3.8, 11.899], [8.079, 3.522, 7.209], [2.84, 0.066, 7.384], [6.01, 0.874, 8.374], [5.892, 5.602, 10.408], [5.057, 2.26, 6.032], [9.622, 5.495, 6.411], [9.965, 1.072, 10.649], [7.029, 1.007, 11.173], [3.342, 8.028, 7.659], [1.396, 0.926, 5.304], [5.08, 5.308, 6.6], [1.164, 8.692, 13.194], [0.045, 4.572, 12.06], [7.493, 1.018, 7.696], [1.781, 10.032, 13.835], [8.194, 1.823, 14.111], [1.676, 6.366, 6.199], [3.644, 4.406, 10.562], [6.477, 6.892, 11.177], [10.075, 2.457, 9.744], [4.261, 6.503, 5.801], [3.548, 9.544, 9.743], [0.38, 5.807, 13.071], [0.707, 5.04, 6.548], [0.213, 8.814, 10.949], [0.707, 1.94, 7.576], [3.421, 2.125, 11.926], [5.08, 1.998, 7.645], [6.482, 0.092, 12.358], [8.463, 4.488, 20.952], [4.965, 9.911, 18.922], [3.3, 9.654, 16.922], [3.212, 1.902, 22.057], [6.712, 1.902, 22.059], [3.398, 3.779, 14.818], [4.961, 5.851, 22.432], [1.418, 8.672, 17.295], [2.955, 2.064, 17.043], [4.94, 7.127, 18.31], [1.534, 7.33, 18.79], [8.492, 8.768, 16.763], [-0.292, 8.625, 20.676], [8.464, 3.046, 22.481], [3.211, 8.624, 20.673], [1.088, 2.17, 14.929], [8.253, 1.64, 17.917], [3.215, 5.902, 20.474], [5.212, 1.81, 18.004], [8.484, 9.561, 15.017], [6.706, 8.623, 20.674], [8.456, 9.737, 20.959], [6.709, 5.904, 20.474], [8.457, 0.602, 22.432], [2.831, 7.232, 16.646], [-0.13, 5.986, 18.472], [4.959, 9.74, 20.962], [6.716, 3.374, 20.666], [1.46, 3.044, 22.475], [-0.489, 0.847, 18.304], [3.245, 4.64, 16.982], [3.133, 5.762, 15.135], [8.52, 5.158, 18.746], [-0.288, 5.905, 20.472], [4.964, 4.49, 20.95], [4.96, 0.606, 22.438], [-0.292, 7.147, 22.062], [-0.417, 7.551, 17.268], [3.21, 7.148, 22.062], [4.952, 6.47, 15.606], [8.456, 8.292, 22.486], [4.903, 4.687, 18.917], [4.763, 3.136, 16.478], [9.08, 6.426, 15.029], [6.555, 5.693, 18.233], [-0.29, 1.901, 22.056], [1.459, 5.848, 22.428], [3.214, 3.372, 20.664], [1.46, 0.602, 22.429], [-0.292, 0.654, 20.473], [6.345, 4.438, 16.678], [6.707, 0.539, 18.37], [6.706, 7.148, 22.063], [0.336, 2.48, 17.711], [1.525, 3.311, 16.423], [1.459, 9.736, 20.957], [4.92, 8.279, 16.653], [3.224, 6.024, 18.42], [5.089, 8.823, 14.608], [8.448, 9.715, 18.752], [1.398, 4.759, 18.768], [-0.123, 10.062, 16.788], [3.217, 0.654, 20.475], [1.459, 8.291, 22.485], [3.435, 0.592, 18.318], [5.029, 1.69, 15.165], [6.707, 0.654, 20.476], [-0.288, 3.374, 20.662], [4.957, 8.295, 22.491], [1.463, 4.488, 20.95], [8.46, 5.85, 22.43], [4.962, 3.048, 22.477], [6.497, 9.758, 16.796], [7.306, 2.528, 11.685], [0.918, 7.73, 14.55], [6.599, 0.22, 14.476], [5.992, 7.033, 12.795], [10.098, 0.608, 14.128], [6.98, 5.857, 14.804], [3.064, 1.558, 13.906], [7.148, 7.219, 16.957], [1.52, 10.154, 18.786]]}, "run_times": ["melt and quench of 2 cells with the learned potential PET-MAD, 64 runs (154 atoms): 1,886 to 5,614 s each on 4 vCPUs (AMD EPYC, Intel Xeon).", "r²SCAN relaxation in VASP, 127 runs (154 atoms): 874 to 3,984 s each on 16 vCPUs (AMD EPYC, Intel Xeon).", "HSE06 single point in VASP, 4 runs (154 atoms): 1,485 to 1,872 s each on 16 vCPUs (AMD EPYC, Intel Xeon)."]}